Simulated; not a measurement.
{"formula": "YNbPt2Sn2", "space_group": "Pmn2_1", "property": "dielectric response", "method": {"name": "r²SCAN perturbation theory, at 0 K", "program": "dft"}, "notes": ["In our tests on crystals that have gaps under 1.5 eV and no Pb or Bi, the electronic permittivity was up to 40% off.", "The indices and the reflectance, at normal incidence, hold well below the gap and above the vibrations, and the polarisability is by Clausius and Mossotti's relation. A single permittivity is a mean over directions, and the single index and the reflectance follow from the mean electronic permittivity. The principal indices are listed lowest first, and the birefringence is their spread.", "Tensors have x along a and y in the plane of a and b, and a Born tensor is that of the atom at its site's listed position, with a row for each direction of the field. An element's sites are numbered in the structure's order.", "The listed frequencies are harmonic, at Γ and transverse, with each degenerate set given once. Stability away from Γ wasn't calculated.", "The static permittivity is for a cell that keeps its shape, so it leaves out any part from a piezoelectric strain.", "The values leave out spin–orbit coupling.", "The remaining notes are on the crystal's structure and ground state.", "In an intermetallic compound, boride, carbide or silicide of a transition metal, the gap in r²SCAN can be too wide as well as too narrow."], "caution": "Some of these results are doubtful; see the notes after them.", "structure": {"cell": {"a": 4.521, "b": 9.077, "c": 6.426}, "sites": [["Y", "2a", 0, 0.1232, 0], ["Nb", "2a", 0, 0.6225, 0.0083], ["Pt", "2a", 0, 0.3892, 0.2689], ["Pt", "2a", 0, 0.8545, 0.2358], ["Sn", "2a", 0, 0.1292, 0.4931], ["Sn", "2a", 0, 0.6243, 0.5191]], "relaxed_in": "r²SCAN", "starting_structure": "a calculated one from the Open Quantum Materials Database"}, "values": {"static_permittivity": 22.3, "electronic_permittivity": 18.0, "ionic_permittivity": 4.31, "refractive_index": 4.24, "principal_refractive_indices": [4.204, 4.259, 4.26], "birefringence": 0.056, "reflectance_below_the_gap": 0.382, "electronic_polarisability_Å3_per_formula_unit": 26.8, "static_permittivity_tensor": [[22.3, 0, 0], [0, 22.4, 0], [0, 0, 22.2]], "electronic_permittivity_tensor": [[18.1, 0, 0], [0, 17.7, 0], [0, 0, 18.2]], "born_charges_e": [{"site": "Y", "mean": 2.39, "tensor": [[2.15, 0, 0], [0, 2.83, -0.35], [0, -0.03, 2.18]]}, {"site": "Nb", "mean": 2.35, "tensor": [[2.94, 0, 0], [0, 1.61, 0.14], [0, -0.09, 2.49]]}, {"site": "Pt1", "mean": -4.19, "tensor": [[-4.18, 0, 0], [0, -3.98, 0.59], [0, 0.29, -4.42]]}, {"site": "Pt2", "mean": -3.36, "tensor": [[-3.58, 0, 0], [0, -3.35, -0.31], [0, -0.05, -3.15]]}, {"site": "Sn1", "mean": 1.32, "tensor": [[1.54, 0, 0], [0, 1.22, 0.16], [0, 0.02, 1.19]]}, {"site": "Sn2", "mean": 1.5, "tensor": [[1.12, 0, 0], [0, 1.67, -0.28], [0, -0.25, 1.71]]}], "infrared_active_frequencies_cm-1": [73, 76, 83, 98, 99, 105, 119, 120, 129, 135, 143, 147, 153, 154, 167, 169, 173, 176, 185, 185, 192, 199, 204, 210, 212, 231, 234], "permittivity_that_each_adds": [0.36, 0.04, 0.1, 0.0, 0.02, 0.01, 0.0, 0.03, 0.01, 0.08, 0.09, 0.03, 0.32, 0.38, 0.68, 0.37, 0.17, 0.45, 0.53, 0.16, 0.21, 0.09, 0.01, 0.05, 0.07, 0.04, 0.02], "other_optical_frequencies_cm-1": [72, 99, 129, 153, 186, 208], "highest_polar_longitudinal_frequency_cm-1": 235}, "ground_state": {"method": "r²SCAN", "program": "dft", "energy_above_hull_meV_per_atom": 0, "magnetic_order": "none"}, "notes_on_the_results": {"notes": ["The k-mesh may be coarse for the vibrations. It wasn't refined further, since a small error in their forces would change the static permittivity by under 4%.", "The least direct gap is only 1.05 eV in r²SCAN, whose gaps are usually too narrow, so the electronic permittivity and the figures that grow with it may be too large. In our tests r²SCAN's ε∞ was 7% above measurement in GaAs, but 29% in Cu₂O, whose band edge has d states.", "Of the 4.31 that the ions add to the mean permittivity, 0.68 comes from the vibration at 167 cm⁻¹ (kinetic energy 58% Sn and 36% Pt), 0.53 from that at 185 cm⁻¹ (68% Nb, 18% Pt and 12% Y) and 0.45 from that at 176 cm⁻¹ (58% Nb, 24% Pt and 17% Sn). The lowest vibration that adds 0.1 or more is at 73 cm⁻¹ (46% Pt, 33% Sn and 18% Y), and adds 0.36. The polar vibrations' mean frequency, weighted by what each adds and taken over inverse squares, is 139 cm⁻¹.", "The lowest optical vibration's kinetic energy is 68% Pt and 24% Sn, and the highest one's 77% Nb and 10% Sn."], "on_the_method": {"known_error": "In our tests against measurements, in r²SCAN, electronic permittivities over 5, in transition metals' compounds, were typically 16% too high (12 crystals), and static ones from 20 to 40 were 16% off (20, mostly measured at room temperature)."}}, "run_times": {"this_property": ["r²SCAN DFPT Γ-point phonons, permittivity and Born charges with their ground state (12 atoms, 96 k-points, further k-points of its own for the field's response): 3.5 min on 16 vCPUs (Intel Xeon)."]}}